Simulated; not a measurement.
{"formula": "CsMgSbTe3", "space_group": "Cmc2_1", "property": "electric field gradients and quadrupole couplings", "method": {"name": "r²SCAN+rVV10", "program": "dft", "known_error": "In our tests on 74 crystals, 83 quadrupole couplings of various elements lay typically 10% from the measured ones, and within 25% four times in five, though small ones can be far off."}, "notes": ["The gradients are for atoms at rest. Vzz is the tensor's principal value of largest size. A coupling is the size of eQVzz/h, for the isotope's tabulated quadrupole moment Q (Stone, IAEA, INDC(NDS)-0833, 2021). A site's number counts its element's sites in the structure's order.", "Spin–orbit coupling is left out, which can move the gradients at and beside Sb and Te. In our tests it moved some heavy elements' by next to nothing, and Bi's in Bi₂Se₃ by over half.", "The remaining notes are on the crystal's structure and ground state.", "Without spin–orbit coupling, a narrow gap in r²SCAN+rVV10 of a compound of Sb, Te, Hg or Tl can be too wide as well as too narrow."], "structure": {"cell": {"a": 4.511, "b": 16.737, "c": 11.807}, "sites": [["Cs", "4a", 0, 0.2438, 0], ["Mg", "4a", 0, 0.0414, 0.4933], ["Sb", "4a", 0, 0.4936, 0.7386], ["Te", "4a", 0, 0.1201, 0.6997], ["Te", "4a", 0, 0.1285, 0.2943], ["Te", "4a", 0, 0.441, 0.5039]], "relaxed_in": "r²SCAN+rVV10", "starting_structure": "a calculated one, made by putting other elements into a structure from the Materials Project or the Crystallography Open Database and relaxing it with the learned potential PET-OMat"}, "values": {"sites": {"Cs": {"Vzz_1e21_V_per_m2": 4.06, "asymmetry": 0.17, "isotope": "133Cs", "quadrupole_coupling_size_MHz": 0.337, "highest_NQR_line_MHz": 0.072}, "Mg": {"Vzz_1e21_V_per_m2": -0.67, "asymmetry": 0.29, "isotope": "25Mg", "quadrupole_coupling_size_MHz": 3.24, "highest_NQR_line_MHz": 0.955}, "Sb": {"Vzz_1e21_V_per_m2": -1.63, "asymmetry": 0.66, "Vzz_axis": "at 53° to its shortest bond (to Te)", "isotope": "121Sb", "quadrupole_coupling_size_MHz": 21.5, "highest_NQR_line_MHz": 6.0}, "Te1": {"Vzz_1e21_V_per_m2": -17.2, "asymmetry": 0.39}, "Te2": {"Vzz_1e21_V_per_m2": -16.2, "asymmetry": 0.51}, "Te3": {"Vzz_1e21_V_per_m2": 41.1, "asymmetry": 0.04}}}, "ground_state": {"method": "r²SCAN+rVV10", "program": "dft", "energy_above_hull_meV_per_atom": 18, "magnetic_order": "none"}, "notes_on_the_results": {"notes": ["By Löwdin's projections, Sb's p orbital along the axis of Vzz holds 0.89 electrons, and the two across it 0.90 each on average. These counts move charge from anions to cations, so they compare only between sites with like neighbours, and to about 0.03 electron. In our tests an imbalance of under 0.2 electron followed the gradient poorly."]}, "run_times": {"this_property": ["r²SCAN+rVV10 single point with electric field gradients (12 atoms, 120 k-points): 11 s on 16 vCPUs (AMD EPYC).", "r²SCAN+rVV10 single point (12 atoms, 120 k-points): 14 s on 16 vCPUs (AMD EPYC).", "Together these used 6.7 vCPU-minutes."]}}